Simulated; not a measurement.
{"formula": "BaSb2", "space_group": "P2_1/m", "property": "vacancy", "of": {"defect": "Sb vacancy", "site": ["Sb", "2e", 0.4536, 0.25, 0.8965], "charge": 0}, "method": {"name": "r²SCAN+rVV10 supercell, relaxed in a fixed cell", "program": "dft", "known_error": "In 25 pure metals the vacancy's energy was 0.3 eV from the measured one on average and up to 1.1 eV off; no alloy or metallic compound was checked, and of magnetic compounds only two oxides, whose O vacancies were 0.3 and 0.9 eV too high."}, "notes": ["It is in a supercell of 48 atoms that repeats every 12.6 Å.", "Its cell was run without spin, so no moment was looked for. The defect shifts the Fermi level of so small a cell, so the energy can lie 0.5 eV above a lone defect's.", "In the compound the chemical potential of Sb is at most its element's, and wherever it is lower, the vacancy costs less by as much.", "An element's sites are numbered in the order in which the structure lists them.", "The values leave out spin–orbit coupling."], "caution": "The crystal's structure or ground state is in some doubt; see the notes after the results.", "structure": {"cell": {"a": 5.194, "b": 4.388, "c": 9.469, "beta": 101.13}, "sites": [["Ba", "2e", 0.0859, 0.25, 0.2152], ["Sb", "2e", 0.4536, 0.25, 0.8965], ["Sb", "2e", 0.6704, 0.25, 0.4782]], "relaxed_in": "r²SCAN+rVV10", "starting_structure": "a calculated one from the Materials Project"}, "values": {"formation_energy_with_its_atom_put_in_its_element_eV": 0.72, "the_same_with_no_atom_moved_eV": 1.2, "element_as": "rhombohedral Sb (space group R-3m)", "change_of_net_moment_muB": null}, "ground_state": {"method": "r²SCAN+rVV10", "program": "dft", "energy_above_hull_meV_per_atom": 0, "magnetic_order": "none"}, "notes_on_the_results": {"notes": ["Of the sites that DFT relaxed, the cheapest is Sb1.", "Relaxing moves the nearest atoms: 2 Sb by 0.36 Å inwards.", "A learned potential (PET-OMat) gave DFT its first guesses, and found no other low minimum by pushing the atoms around this vacancy. From the undistorted crystal, DFT reached the same energy. Also relaxed: Sb2, 0.40 eV higher (its largest move is Sb's 0.41 Å). That comparison is only on the relaxation's coarser k-points.", "The remaining notes are on the crystal's structure and ground state.", "The ground state's bands, in r²SCAN+rVV10, touch or overlap only slightly, and that functional can close a real gap."]}, "run_times": {"this_property": ["The learned potential PET-OMat, relaxations of a supercell with a vacancy (47 atoms, 2 defect positions): 45 s on 16 vCPUs (AMD EPYC).", "r²SCAN+rVV10 relaxation in a fixed cell, 5 runs (12 k-points): from 34 s (47 atoms, 6 steps) to 68 s (47 atoms, 8 steps) on 16 vCPUs (AMD EPYC), summing to 4.8 min.", "r²SCAN+rVV10 single point, 5 runs: from 14 s (6 atoms, 800 k-points) to 2.8 min (47 atoms, 100 k-points) on 16 vCPUs (AMD EPYC), summing to 5.9 min.", "r²SCAN+rVV10 single point (6 atoms, 96 k-points): 10 s on 4 vCPUs (AMD EPYC).", "Together these used 3.1 vCPU-hours.", "Its runs, timed or not, include those on the perfect crystal, but not any shared ones behind its element's energy."]}}